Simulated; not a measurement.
{"formula": "Zr3GeP", "space_group": "Cmcm", "property": "plasma frequency and Fermi velocity", "method": {"name": "r²SCAN", "program": "The DFT code and BoltzTraP2 26.3.1", "known_error": "In our tests on 28 metals, its plasma frequencies missed the measured ones by 13% in the median and were mostly too high, most of all in the magnets Fe and FeSn, at 1.7 and 2.6 times the measured."}, "notes": ["BoltzTraP2 interpolated the bands from 1158 irreducible k-points. The sums over the Fermi surface are at 300 K, without spin–orbit coupling. The plasma frequency is Drude's, unscreened. All electrons are taken to have one mean free path λ, which isn't calculated. Correlations that make electrons heavier are left out."], "values": {"plasma_frequency_eV": 2.61, "rms_fermi_velocity_1e5_m_per_s": 2.83, "resistivity_times_mean_free_path_1e-16_ohm_m2": 21.9, "lowest_plasma_frequency_eV": 2.17, "highest_plasma_frequency_eV": 3.25, "resistivity_times_mean_free_path_along_best_axis_1e-16_ohm_m2": 14.8, "resistivity_times_mean_free_path_along_worst_axis_1e-16_ohm_m2": 29.3}, "structure": {"cell": {"a": 3.736, "b": 11.469, "c": 9.379}, "sites": [["Zr", "4c", 0, 0.07, 0.25], ["Zr", "8f", 0, 0.3574, 0.0645], ["Ge", "4c", 0, 0.7452, 0.25], ["P", "4a", 0, 0, 0]], "relaxed_in": "r²SCAN", "starting_structure": "a calculated one from the Open Quantum Materials Database"}, "ground_state": {"method": "r²SCAN", "program": "dft", "energy_above_hull_meV_per_atom": 78, "magnetic_order": "none"}, "notes_on_the_results": {"notes": ["The plasma frequency is 3.25 eV along a, 2.28 along b and 2.17 along c, with a root mean square of 2.61. On their own k-mesh, these sums have 0.65 states per eV and atom at the Fermi level.", "The resistivity times λ is 14.8 × 10⁻¹⁶ Ω m² along a, 28.6 along c and 29.3 along b, with a harmonic mean of 21.9."]}, "run_times": {"this_property": ["r²SCAN single point with band energies, 7 runs (10 atoms, 288 k-points): from 14 s (bands at 88 k-points) to 62 s (bands at 1,158 k-points) on 16 vCPUs (Intel Xeon), summing to 3.1 min.", "BoltzTraP2, band interpolation and Boltzmann transport, 4 runs (10 atoms): from 2 s (6 bands, 171 irreducible k-points) to 8 s (7 bands, 1,158 irreducible k-points) on 4 vCPUs (AMD EPYC), summing to 17 s.", "Together these used 51 vCPU-minutes."]}}